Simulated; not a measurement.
{"formula": "MnP4O12", "space_group": "P2_1", "property": "Bader charges", "method": {"name": "r²SCAN+U (U = 1.7 eV on Mn), with Bader's analysis of the density", "program": "our DFT code", "known_error": "In our tests on over 100 crystals, our DFT code's and VASP's mean charges of an element differed by 0.01 e in the median, and by about 0.3 e at most, in perchlorates, where our DFT code's match a calculation with all the electrons."}, "notes": ["Sites are numbered by element in the order of the structure's list, and are given only where an element's atoms differ by 0.05 e or more.", "A Bader charge is not an oxidation state: in a salt it's usually smaller, and in an alloy it also counts how the atoms share the space.", "Our own script averages the atoms' charges, and gives any maximum of the density on a bond between two like atoms of a non-metal or metalloid to those atoms.", "The remaining notes are on the crystal's structure and ground state.", "In our tests on oxides, the gap in r²SCAN with a U missed measured ones by 0.5 eV on average, and was about as often too wide as too narrow.", "r²SCAN+U can choose the wrong magnetic order, or give one to a crystal that really has none."], "caution": "The crystal's structure or ground state is in some doubt; see the notes after the results.", "values": {"mean_charges_e": {"Mn": 2.15, "P": 3.87, "O": -1.47}, "charges_of_unlike_sites_e": {"P1": 3.83, "P2": 3.84, "P3": 3.91, "P4": 3.91, "O1": -1.36, "O2": -1.39, "O3": -1.48, "O4": -1.39, "O5": -1.4, "O6": -1.41, "O7": -1.46, "O8": -1.4, "O9": -1.59, "O10": -1.58, "O11": -1.58, "O12": -1.58}, "mean_basin_volumes_Å3": {"Mn": 6.5, "P": 2.9, "O": 16.0}}, "structure": {"cell": {"a": 5.017, "b": 13.244, "c": 7.259, "beta": 101.6}, "sites": [["Mn", "2a", 0.0088, -0.0019, 0.0135], ["P", "2a", 0.2759, 0.5925, 0.3628], ["P", "2a", 0.3849, 0.9432, 0.4099], ["P", "2a", 0.4688, 0.3616, 0.9305], ["P", "2a", 0.4814, 0.1342, 0.9486], ["O", "2a", 0.1231, 0.5067, 0.2435], ["O", "2a", 0.1332, 0.9813, 0.2726], ["O", "2a", 0.1363, 0.6861, 0.3867], ["O", "2a", 0.1969, 0.3763, 0.9837], ["O", "2a", 0.2136, 0.1194, 0.0086], ["O", "2a", 0.2831, 0.5767, 0.9349], ["O", "2a", 0.3523, 0.8929, 0.5809], ["O", "2a", 0.3036, 0.9254, 0.9621], ["O", "2a", 0.4423, 0.7493, 0.0212], ["O", "2a", 0.4194, 0.5412, 0.5539], ["O", "2a", 0.4468, 0.3739, 0.7138], ["O", "2a", 0.4585, 0.1132, 0.7351]], "relaxed_in": "r²SCAN+U (U = 1.7 eV on Mn)", "starting_structure": "a calculated one from the Materials Project"}, "ground_state": {"method": "r²SCAN+U", "program": "our DFT code", "energy_above_hull_meV_per_atom": 41, "magnetic_order": "ferromagnetic", "kind_of_order_is_decided_in_this_method": false}, "notes_on_the_results": {"notes": ["The basins leave out 11% of the cell, where the density is under 0.001 electrons per bohr³.", "The remaining notes are on the crystal's structure and ground state.", "The crystal's relaxation moved far from the starting structure.", "Another structure of this formula, one from the Materials Project in space group Pbcn, lies 9 meV per atom below the crystal.", "The magnetic order is undecided, since the lowest states are too close to rank with confidence."]}, "run_times": {"this_property": ["Our DFT code, r²SCAN+U single point with Bader charges (34 atoms, 80 k-points, spin-polarised): 1.7 min on 16 vCPUs (Intel Xeon)."]}}